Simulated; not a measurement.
{"subject": "A step of wet etching: the Si–N bond of SiF₃–N(SiH₃)₂, attacked in water by water, with 3 further water molecules", "context": "The cluster is a free molecule that stands for one site of silicon nitride, with no lattice to hold it. The etchant is met in rinses and every aqueous bath. Clusters and etchants are crossed systematically, so this needn't be a workable etch, and one step's rate isn't a film's etch rate.", "cluster_smiles": "F[Si:1](F)(F)[N:2]([SiH3])[SiH3]", "etchant_smiles": "[OH2:3]", "numbered_atoms": "1 is the centre, 2 leaves it, and 3 or an atom like it attacks. Protons on N, O, S and halogens are free to move, so the names are of the starting forms.", "total_charge": 0, "method": {"search": "A learned potential (OrbMol-v2), with a correction for the solvent that we fitted to DFT, searched at random for the complexes, intermediates and saddles, with protons passing directly or by way of the other molecules. It kept only paths on which the named etchant breaks the named bond, though a water may bind the centre too, and which leave the cluster's other bonds whole. So an attack by another of the molecules, on another bond or on a capping group may be faster. Most of that search ran on a quicker network that we taught to copy the potential, which then refined the lowest. All structures are closed shells, so no path by way of radicals, or of the solid's own electrons and holes, was searched.", "structures_and_vibrations": "B3LYP-D4 in PySCF, in a C-PCM continuum of water with SMD's radii (but at least 2 Å for metals), then converged the lowest candidates, followed each saddle downhill to both its ends by relaxations in short steps, and gave the vibrations, by differences of its forces. Its basis is def2-SVP on H to F, and def2-TZVP on heavier atoms without the main groups' f functions, with diffuse functions on N, chalcogens and halogens. Every structure, vibration and energy here is from DFT or beyond. ", "energies": "Final energies are single points by PySCF, in the def2-TZVPD basis with density fitting, in SMD's continuum of water at 25 °C, with SMD18's radii for Br and I and at least 2 Å for each metal. Elements past Kr have def2's scalar-relativistic core potentials, and there is no other relativity, no spin–orbit coupling and no counterpoise correction. The second continuum is C-PCM, with 1.2 times the van der Waals radii (1.32 Å for H, and at least 2.4 Å for metals) and no surface tensions. The values in a vacuum are on the same structures. There most ions with two or more negative charges don't bind their last electrons, which only the basis holds in. CCSD(T) is a composite estimate of its basis limit in a vacuum, with ωB97M-V's solvation energy added: Hartree–Fock in quadruple zeta, MP2's correlation extrapolated from triple and quadruple zeta (both by PySCF), and Psi4's DLPNO-CCSD(T) less its local MP2 in triple zeta, with its normal cut-offs, but for a tight one on pairs and looser ones on triples. The bases are jun-cc-pV(n+d)Z for H, B to F and Al to Cl, cc-pwCVnZ for the d block, and aug-cc-pwCVnZ less its highest diffuse shell for the heavier p block, with core potentials from Cu on. The d block's outer cores and the heavier p block's d shells are correlated, and other cores are frozen. On 14 small reactions of ours, the local approximation was 0.014 eV (0.6% of their mean size) from canonical CCSD(T) on average, and at most 0.04 eV (3%), and bound every complex a little too weakly.", "charges_and_bond_orders": "Charges, Wiberg's bond orders (both in intrinsic atomic orbitals) and frontier levels are ωB97M-V's in SMD. Atoms are numbered by their lines in that point's own structure, and angles are in degrees.", "free_energies": "A free energy adds to each method's energy the zero-point and thermal terms of a rigid rotor and harmonic oscillator, with Grimme's free-rotor entropy for soft modes, at 1 mol/L. Each state is the lowest arrangement that was found for it, with no symmetry number or entropy of conformers, so values are for one bond. Changes of conformer and of hydrogen bonds, the moves of protons away from an intermediate's centre or within the reactants' and products' complexes, and a metal's uptake of water are all taken to be fast.", "barriers_and_rates": "The barrier is the largest rise in free energy along the path, from the separate reactants, their complex, or any intermediate that is reached before that rise's top. B3LYP-D4, with estimated thermal terms, judges which minima off the path are so reached. But where such a minimum seemed deep enough to raise the barrier, and its way in lay within about 30 kJ/mol of that top, ωB97M-V at 25 °C settles it for all methods. Every method's barrier is along the path that is lowest by ωB97M-V, which needn't be its own lowest. Rates are Eyring's, with no tunnelling or recrossing. The continuum is that of pure water at 25 °C at every temperature, which is a rough stand-in for a hot or concentrated bath, and its own entropy is counted in the energy. Bringing molecules together costs a gas's entropy here, so a barrier from the separate reactants probably grows too fast with temperature, by roughly 15 kJ/mol in 100 K, and these rates give no reliable activation energy."}, "known_errors": "These calculations missed their check against measurements, in every method. On 31 measured rates of molecules in water, ωB97M-V's barriers are 13 kJ/mol (17%) off on average, which is over a hundredfold in rate. It orders 49 of 53 clearly different pairs of molecules' rates rightly, but its differences are about as far off as the measured ones are large. Against 19 etch rates of Si, Ge and their compounds, each taken as one site's barrier, it's 27 kJ/mol (30%) off, and orders only 16 of 21 clear pairs rightly, so it doesn't predict selectivities. Its 22 activation energies are 30 kJ/mol (51%) too low on average. No molecule tested an oxidation, fluoride's attack on Si, or any bond of Si or Ge but Si–O, and nothing tested HfO₂, ZrO₂, a low-k film or any III–V compound but AlN. For Si–N bonds, ωB97M-V's barriers are 38 kJ/mol (40%) too low on average against six etch rates of silicon nitride, and they wrongly make it faster than silica in dilute HF. In our own tests, three new searches in place of the one, with an earlier and less thorough way of following them up, moved 102 barriers by 4 kJ/mol (6%) on average, 13 of them by over 10, and by at most 26. Converging and vibrating the structures again in a triple-zeta basis on every atom moved 21 smaller cases' barriers by 1.2 kJ/mol (1.4%) on average, and by at most 4. The forces leave out the grid's response. Adding it, on a finer grid, moved 34 structures' free energies by 0.3 kJ/mol on average (0.4% of a typical barrier), and by at most 3.", "separate_reactants": {"about": "The zero of every level is the cluster alone at 1 mol/L, and the etchant together with its waters at 13.8 mol/L, which is pure water's 55.3 shared among such clusters, each in the continuum.", "cluster": {"centre": "Si2", "centre's_charge": 2.08, "centre's_neighbours": [{"atoms": "Si2–N5", "group": "N(Si)(Si), which leaves", "length_ang": 1.675, "bond_order": 0.83, "charge": -1.36, "hydrogen_bonds_accepted": 0}, {"atoms": "Si2–F1", "group": "F", "length_ang": 1.591, "bond_order": 0.66, "charge": -0.56, "hydrogen_bonds_accepted": 0, "angle_from_the_leaving_atom": 114}, {"atoms": "Si2–F3", "group": "F", "length_ang": 1.592, "bond_order": 0.65, "charge": -0.56, "hydrogen_bonds_accepted": 0, "angle_from_the_leaving_atom": 110}, {"atoms": "Si2–F4", "group": "F", "length_ang": 1.592, "bond_order": 0.66, "charge": -0.56, "hydrogen_bonds_accepted": 0, "angle_from_the_leaving_atom": 114}], "highest_filled_eV": -10.519, "lowest_empty_eV": 0.73}, "etchant_with_its_waters": {"molecules": "4 H₂O", "highest_filled_eV": -11.552}}, "mechanism": "associative: the centre takes a new group, and the bond breaks afterwards", "lowest_path_found": [{"point": "the reactants' complex", "molecules": "Si₃H₆NF₃ + 4 H₂O", "free_energy_at_25_C_kJ_per_mol": {"ωB97M-V": 25.2, "PBE0-D3(BJ)": 29.7, "r²SCAN-D4": 24.0, "LC-ωPBE-D3(BJ)": 28.4, "CCSD(T)": 29.5, "ωB97M-V in C-PCM": 27.2}, "energy_without_thermal_terms_by_ωB97M-V_kJ_per_mol": -21.9, "centre": "Si2", "centre's_charge": 2.05, "centre's_neighbours": [{"atoms": "Si2–N5", "group": "N(Si)(Si), which leaves", "length_ang": 1.677, "bond_order": 0.83, "charge": -1.35, "hydrogen_bonds_accepted": 0}, {"atoms": "Si2–F1", "group": "F", "length_ang": 1.588, "bond_order": 0.66, "charge": -0.56, "hydrogen_bonds_accepted": 0, "angle_from_the_leaving_atom": 114}, {"atoms": "Si2–F3", "group": "F", "length_ang": 1.6, "bond_order": 0.64, "charge": -0.57, "hydrogen_bonds_accepted": 0, "angle_from_the_leaving_atom": 110}, {"atoms": "Si2–F4", "group": "F", "length_ang": 1.591, "bond_order": 0.65, "charge": -0.56, "hydrogen_bonds_accepted": 0, "angle_from_the_leaving_atom": 116}]}, {"point": "held point 1", "what": "No lower saddle was found for this part, in which Si2–O9 forms and H20 moves from O9 to O11. In its place this is the structure relaxed with Si2–O9 held apart, from which DFT falls to the bonded side when it's let go.", "force_left_on_that_bond_eV_per_ang": 0.03, "free_energy_at_25_C_kJ_per_mol": {"ωB97M-V": 29.4, "PBE0-D3(BJ)": 36.0, "r²SCAN-D4": 33.0, "LC-ωPBE-D3(BJ)": 32.8, "CCSD(T)": 33.0, "ωB97M-V in C-PCM": 34.6}, "energy_without_thermal_terms_by_ωB97M-V_kJ_per_mol": -10.2, "centre": "Si2", "centre's_charge": 2.06, "centre's_neighbours": [{"atoms": "Si2–N5", "group": "N(Si)(Si), which leaves", "length_ang": 1.673, "bond_order": 0.85, "charge": -1.35, "hydrogen_bonds_accepted": 0}, {"atoms": "Si2–F1", "group": "F", "length_ang": 1.598, "bond_order": 0.65, "charge": -0.57, "hydrogen_bonds_accepted": 0, "angle_from_the_leaving_atom": 111}, {"atoms": "Si2–F3", "group": "F", "length_ang": 1.594, "bond_order": 0.65, "charge": -0.56, "hydrogen_bonds_accepted": 1, "angle_from_the_leaving_atom": 114}, {"atoms": "Si2–F4", "group": "F", "length_ang": 1.593, "bond_order": 0.65, "charge": -0.57, "hydrogen_bonds_accepted": 0, "angle_from_the_leaving_atom": 116}, {"atoms": "Si2–O9", "group": "OH₂", "length_ang": 3.369, "bond_order": 0, "charge": -0.82, "hydrogen_bonds_accepted": 0, "angle_from_the_leaving_atom": 82}]}, {"point": "intermediate 1", "what": "an adduct", "molecules": "Si₃H₇NOF₃⁻ + H₃O⁺ + 2 H₂O", "free_energy_at_25_C_kJ_per_mol": {"ωB97M-V": 5.2, "PBE0-D3(BJ)": 4.7, "r²SCAN-D4": -1.1, "LC-ωPBE-D3(BJ)": 1.4, "CCSD(T)": 20.3, "ωB97M-V in C-PCM": 20.5}, "energy_without_thermal_terms_by_ωB97M-V_kJ_per_mol": -55.4, "centre": "Si2", "centre's_charge": 1.96, "centre's_neighbours": [{"atoms": "Si2–N5", "group": "N(Si)(Si), which leaves", "length_ang": 1.74, "bond_order": 0.72, "charge": -1.34, "hydrogen_bonds_accepted": 0}, {"atoms": "Si2–F1", "group": "F", "length_ang": 1.711, "bond_order": 0.49, "charge": -0.63, "hydrogen_bonds_accepted": 0, "angle_from_the_leaving_atom": 92}, {"atoms": "Si2–F3", "group": "F", "length_ang": 1.728, "bond_order": 0.46, "charge": -0.61, "hydrogen_bonds_accepted": 1, "angle_from_the_leaving_atom": 92}, {"atoms": "Si2–F4", "group": "F", "length_ang": 1.64, "bond_order": 0.6, "charge": -0.6, "hydrogen_bonds_accepted": 0, "angle_from_the_leaving_atom": 120}, {"atoms": "Si2–O11", "group": "OH", "length_ang": 1.692, "bond_order": 0.66, "charge": -0.85, "hydrogen_bonds_accepted": 1, "angle_from_the_leaving_atom": 122}]}, {"point": "saddle 1", "what": "Between the two ends of its descents, H18 moves from O8 to N5.", "unstable_mode_per_cm": "1019i", "that_mode_mostly_changes": ["N5–H18", "O8–H18"], "free_energy_at_25_C_kJ_per_mol": {"ωB97M-V": 31.1, "PBE0-D3(BJ)": 27.9, "r²SCAN-D4": 19.4, "LC-ωPBE-D3(BJ)": 25.5, "CCSD(T)": 45.9, "ωB97M-V in C-PCM": 42.5}, "energy_without_thermal_terms_by_ωB97M-V_kJ_per_mol": -24.9, "centre": "Si2", "centre's_charge": 1.97, "centre's_neighbours": [{"atoms": "Si2–N5", "group": "NH(Si)(Si), which leaves", "length_ang": 1.82, "bond_order": 0.59, "charge": -1.22, "hydrogen_bonds_accepted": 0}, {"atoms": "Si2–F1", "group": "F", "length_ang": 1.726, "bond_order": 0.47, "charge": -0.61, "hydrogen_bonds_accepted": 1, "angle_from_the_leaving_atom": 89}, {"atoms": "Si2–F3", "group": "F", "length_ang": 1.687, "bond_order": 0.51, "charge": -0.62, "hydrogen_bonds_accepted": 0, "angle_from_the_leaving_atom": 91}, {"atoms": "Si2–F4", "group": "F", "length_ang": 1.63, "bond_order": 0.61, "charge": -0.59, "hydrogen_bonds_accepted": 0, "angle_from_the_leaving_atom": 118}, {"atoms": "Si2–O11", "group": "OH", "length_ang": 1.663, "bond_order": 0.73, "charge": -0.88, "hydrogen_bonds_accepted": 1, "angle_from_the_leaving_atom": 120}], "other_changing_bonds": [{"atoms": "N5–H18", "length_ang": 1.277, "bond_order": 0.44}, {"atoms": "O8–H18", "length_ang": 1.258, "bond_order": 0.39}]}, {"point": "intermediate 2", "what": "an adduct", "molecules": "Si₃H₈NOF₃ + 3 H₂O", "free_energy_at_25_C_kJ_per_mol": {"ωB97M-V": -0.6, "PBE0-D3(BJ)": 3.6, "r²SCAN-D4": -1.8, "LC-ωPBE-D3(BJ)": -2.8, "CCSD(T)": 7.9, "ωB97M-V in C-PCM": 4.2}, "energy_without_thermal_terms_by_ωB97M-V_kJ_per_mol": -51.5, "centre": "Si2", "centre's_charge": 2.0, "centre's_neighbours": [{"atoms": "Si2–N5", "group": "NH(Si)(Si), which leaves", "length_ang": 1.986, "bond_order": 0.43, "charge": -1.11, "hydrogen_bonds_accepted": 0}, {"atoms": "Si2–F1", "group": "F", "length_ang": 1.67, "bond_order": 0.56, "charge": -0.62, "hydrogen_bonds_accepted": 0, "angle_from_the_leaving_atom": 177}, {"atoms": "Si2–F3", "group": "F", "length_ang": 1.628, "bond_order": 0.6, "charge": -0.59, "hydrogen_bonds_accepted": 0, "angle_from_the_leaving_atom": 87}, {"atoms": "Si2–F4", "group": "F", "length_ang": 1.635, "bond_order": 0.59, "charge": -0.59, "hydrogen_bonds_accepted": 0, "angle_from_the_leaving_atom": 86}, {"atoms": "Si2–O9", "group": "OH", "length_ang": 1.641, "bond_order": 0.74, "charge": -0.9, "hydrogen_bonds_accepted": 1, "angle_from_the_leaving_atom": 88}], "imaginary_modes_counted_as_real_per_cm": ["13i"]}, {"point": "saddle 2", "what": "Between the two ends of its descents, Si2–N5 breaks.", "unstable_mode_per_cm": "191i", "that_mode_mostly_changes": ["Si2–N5"], "free_energy_at_25_C_kJ_per_mol": {"ωB97M-V": 9.9, "PBE0-D3(BJ)": 14.4, "r²SCAN-D4": 5.8, "LC-ωPBE-D3(BJ)": 12.4, "CCSD(T)": 18.6, "ωB97M-V in C-PCM": 11.9}, "energy_without_thermal_terms_by_ωB97M-V_kJ_per_mol": -46.4, "centre": "Si2", "centre's_charge": 2.03, "centre's_neighbours": [{"atoms": "Si2–N5", "group": "NH(Si)(Si), which leaves", "length_ang": 2.318, "bond_order": 0.26, "charge": -1.13, "hydrogen_bonds_accepted": 0}, {"atoms": "Si2–F1", "group": "F", "length_ang": 1.634, "bond_order": 0.59, "charge": -0.61, "hydrogen_bonds_accepted": 0, "angle_from_the_leaving_atom": 175}, {"atoms": "Si2–F3", "group": "F", "length_ang": 1.61, "bond_order": 0.62, "charge": -0.57, "hydrogen_bonds_accepted": 0, "angle_from_the_leaving_atom": 82}, {"atoms": "Si2–F4", "group": "F", "length_ang": 1.612, "bond_order": 0.61, "charge": -0.57, "hydrogen_bonds_accepted": 0, "angle_from_the_leaving_atom": 81}, {"atoms": "Si2–O9", "group": "OH", "length_ang": 1.611, "bond_order": 0.8, "charge": -0.9, "hydrogen_bonds_accepted": 1, "angle_from_the_leaving_atom": 87}]}, {"point": "the products' complex", "molecules": "SiH₂O₂F₃⁻ + Si₂H₈N⁺ + 2 H₂O", "free_energy_at_25_C_kJ_per_mol": {"ωB97M-V": -22.0, "PBE0-D3(BJ)": -20.1, "r²SCAN-D4": -27.2, "LC-ωPBE-D3(BJ)": -24.3, "CCSD(T)": -13.9, "ωB97M-V in C-PCM": -20.9}, "energy_without_thermal_terms_by_ωB97M-V_kJ_per_mol": -79.7, "centre": "Si2", "centre's_charge": 2.01, "centre's_neighbours": [{"atoms": "Si2–N5", "group": "NH₂(Si)(Si), which leaves", "length_ang": 3.806, "bond_order": 0, "charge": -0.97, "hydrogen_bonds_accepted": 0}, {"atoms": "Si2–F1", "group": "F", "length_ang": 1.696, "bond_order": 0.49, "charge": -0.64, "hydrogen_bonds_accepted": 0}, {"atoms": "Si2–F3", "group": "F", "length_ang": 1.709, "bond_order": 0.51, "charge": -0.65, "hydrogen_bonds_accepted": 0}, {"atoms": "Si2–F4", "group": "F", "length_ang": 1.64, "bond_order": 0.59, "charge": -0.61, "hydrogen_bonds_accepted": 0}, {"atoms": "Si2–O8", "group": "OH", "length_ang": 1.673, "bond_order": 0.69, "charge": -0.89, "hydrogen_bonds_accepted": 1}, {"atoms": "Si2–O9", "group": "OH", "length_ang": 1.676, "bond_order": 0.68, "charge": -0.88, "hydrogen_bonds_accepted": 1}]}], "barrier": {"at_25_C_kJ_per_mol": {"ωB97M-V": 31.1, "PBE0-D3(BJ)": 36.0, "r²SCAN-D4": 33.0, "LC-ωPBE-D3(BJ)": 32.8, "CCSD(T)": 45.9, "ωB97M-V in C-PCM": 42.5}, "range_over_the_methods_kJ_per_mol": 14.8, "that_range_as_percent_of_ωB97M-V's_barrier": 48, "by_ωB97M-V_it_runs": "from the separate reactants to saddle 1", "its_parts_by_ωB97M-V_kJ_per_mol": {"energy_in_a_vacuum": -1.2, "the_continuum": -23.7, "zero_point_energy": 3.7, "thermal_enthalpy": -4.1, "minus_T_times_entropy": 56.4}, "the_same_rise_by_the_structures'_B3LYP-D4_kJ_per_mol": 30.7}, "rates": [{"celsius": 25, "barrier_by_ωB97M-V_kJ_per_mol": 31.1, "log10_of_the_rate_per_second_in_pure_water": {"ωB97M-V": 7.3, "PBE0-D3(BJ)": 6.5, "r²SCAN-D4": 7.0, "LC-ωPBE-D3(BJ)": 7.1, "CCSD(T)": 4.7, "ωB97M-V in C-PCM": 5.4}}, {"celsius": 80, "barrier_by_ωB97M-V_kJ_per_mol": 41.7, "log10_of_the_rate_per_second_in_pure_water": {"ωB97M-V": 6.7, "PBE0-D3(BJ)": 6.5, "r²SCAN-D4": 6.9, "LC-ωPBE-D3(BJ)": 7.0, "CCSD(T)": 4.5, "ωB97M-V in C-PCM": 5.0}}, {"celsius": 160, "barrier_by_ωB97M-V_kJ_per_mol": 57.0, "log10_of_the_rate_per_second_in_pure_water": {"ωB97M-V": 6.1, "PBE0-D3(BJ)": 6.5, "r²SCAN-D4": 6.9, "LC-ωPBE-D3(BJ)": 6.8, "CCSD(T)": 4.3, "ωB97M-V in C-PCM": 4.7}}], "another_path": {"mechanism": "associative: the centre takes a new group, and the bond breaks afterwards", "points": ["the reactants' complex", {"point": "saddle 3", "what": "Between the two ends of its descents, Si2–O11 forms.", "unstable_mode_per_cm": "125i", "that_mode_mostly_changes": ["Si2–O11"], "free_energy_at_25_C_kJ_per_mol": {"ωB97M-V": 31.1, "PBE0-D3(BJ)": 36.4, "r²SCAN-D4": 30.6, "LC-ωPBE-D3(BJ)": 34.5, "CCSD(T)": 40.0, "ωB97M-V in C-PCM": 36.1}, "energy_without_thermal_terms_by_ωB97M-V_kJ_per_mol": -21.7, "centre": "Si2", "centre's_charge": 2.01, "centre's_neighbours": [{"atoms": "Si2–N5", "group": "N(Si)(Si), which leaves", "length_ang": 1.692, "bond_order": 0.8, "charge": -1.35, "hydrogen_bonds_accepted": 0}, {"atoms": "Si2–F1", "group": "F", "length_ang": 1.6, "bond_order": 0.64, "charge": -0.57, "hydrogen_bonds_accepted": 0, "angle_from_the_leaving_atom": 119}, {"atoms": "Si2–F3", "group": "F", "length_ang": 1.631, "bond_order": 0.59, "charge": -0.59, "hydrogen_bonds_accepted": 0, "angle_from_the_leaving_atom": 102}, {"atoms": "Si2–F4", "group": "F", "length_ang": 1.603, "bond_order": 0.64, "charge": -0.57, "hydrogen_bonds_accepted": 0, "angle_from_the_leaving_atom": 119}, {"atoms": "Si2–O11", "group": "OH₂", "length_ang": 2.329, "bond_order": 0.19, "charge": -0.71, "hydrogen_bonds_accepted": 1, "angle_from_the_leaving_atom": 87}]}, {"point": "intermediate 3", "what": "an adduct", "molecules": "Si₃H₈NOF₃ + 3 H₂O", "free_energy_at_25_C_kJ_per_mol": {"ωB97M-V": 6.8, "PBE0-D3(BJ)": 8.0, "r²SCAN-D4": 1.1, "LC-ωPBE-D3(BJ)": 5.2, "CCSD(T)": 16.3, "ωB97M-V in C-PCM": 13.2}, "energy_without_thermal_terms_by_ωB97M-V_kJ_per_mol": -47.5, "centre": "Si2", "centre's_charge": 1.98, "centre's_neighbours": [{"atoms": "Si2–N5", "group": "N(Si)(Si), which leaves", "length_ang": 1.734, "bond_order": 0.74, "charge": -1.33, "hydrogen_bonds_accepted": 0}, {"atoms": "Si2–F1", "group": "F", "length_ang": 1.637, "bond_order": 0.6, "charge": -0.6, "hydrogen_bonds_accepted": 0, "angle_from_the_leaving_atom": 120}, {"atoms": "Si2–F3", "group": "F", "length_ang": 1.695, "bond_order": 0.5, "charge": -0.63, "hydrogen_bonds_accepted": 0, "angle_from_the_leaving_atom": 93}, {"atoms": "Si2–F4", "group": "F", "length_ang": 1.695, "bond_order": 0.5, "charge": -0.63, "hydrogen_bonds_accepted": 0, "angle_from_the_leaving_atom": 93}, {"atoms": "Si2–O8", "group": "OH₂", "length_ang": 1.725, "bond_order": 0.56, "charge": -0.73, "hydrogen_bonds_accepted": 0, "angle_from_the_leaving_atom": 123}]}, {"point": "saddle 4", "what": "Between the two ends of its descents, H20 moves from O9 to O11.", "unstable_mode_per_cm": "448i", "that_mode_mostly_changes": ["O9–H20", "O11–H20"], "free_energy_at_25_C_kJ_per_mol": {"ωB97M-V": 6.1, "PBE0-D3(BJ)": 5.1, "r²SCAN-D4": -2.9, "LC-ωPBE-D3(BJ)": 2.7, "CCSD(T)": 19.4, "ωB97M-V in C-PCM": 16.0}, "energy_without_thermal_terms_by_ωB97M-V_kJ_per_mol": -42.4, "note": "By ωB97M-V, with the thermal terms, it lies under a neighbouring minimum, and so is no barrier from that side.", "centre": "Si2", "centre's_charge": 1.97, "centre's_neighbours": [{"atoms": "Si2–N5", "group": "N(Si)(Si), which leaves", "length_ang": 1.739, "bond_order": 0.72, "charge": -1.34, "hydrogen_bonds_accepted": 0}, {"atoms": "Si2–F1", "group": "F", "length_ang": 1.641, "bond_order": 0.6, "charge": -0.6, "hydrogen_bonds_accepted": 0, "angle_from_the_leaving_atom": 120}, {"atoms": "Si2–F3", "group": "F", "length_ang": 1.703, "bond_order": 0.49, "charge": -0.63, "hydrogen_bonds_accepted": 0, "angle_from_the_leaving_atom": 93}, {"atoms": "Si2–F4", "group": "F", "length_ang": 1.706, "bond_order": 0.49, "charge": -0.63, "hydrogen_bonds_accepted": 0, "angle_from_the_leaving_atom": 93}, {"atoms": "Si2–O9", "group": "OH", "length_ang": 1.704, "bond_order": 0.61, "charge": -0.78, "hydrogen_bonds_accepted": 1, "angle_from_the_leaving_atom": 122}], "other_changing_bonds": [{"atoms": "O9–H20", "length_ang": 1.223, "bond_order": 0.39}, {"atoms": "O11–H20", "length_ang": 1.189, "bond_order": 0.43}]}, "intermediate 1", "saddle 1", "intermediate 2", "saddle 2", "the products' complex"], "barrier_at_25_C_kJ_per_mol": {"ωB97M-V": 31.1, "PBE0-D3(BJ)": 36.4, "r²SCAN-D4": 30.6, "LC-ωPBE-D3(BJ)": 34.5, "CCSD(T)": 45.9, "ωB97M-V in C-PCM": 42.5}}, "net_reaction": {"about": "That bond's reaction with the neutral reagent, between separate molecules in the continuum with no explicit water, each at 1 mol/L but for water, which is pure. Against eight measured equilibria, ωB97M-V's net reactions are 28 kJ/mol (109%) too favourable for the four in which HF replaces a borate's OH, and 6 (47%) off on average for the rest.", "smiles": "F[Si](F)(F)N([SiH3])[SiH3] + O >> O[Si](F)(F)F + [SiH3]N[SiH3]", "free_energy_at_25_C_kJ_per_mol": {"ωB97M-V": -38.2, "PBE0-D3(BJ)": -36.5, "r²SCAN-D4": -42.2, "LC-ωPBE-D3(BJ)": -33.6, "CCSD(T)": -39.1, "ωB97M-V in C-PCM": -42.2}, "energy_without_thermal_terms_by_ωB97M-V_kJ_per_mol": -18.8}, "other_saddles_or_held_points": {"about": "These are the structures' own B3LYP-D4 energies, with no thermal terms, above the reactants' complex. None is on the paths above.", "list": [{"between": ["the products' complex", "an adduct"], "is_a_saddle": true, "energy_kJ_per_mol": -14.5, "changing_bonds_ang": ["Si–N 2.68"]}, {"between": ["an adduct", "an adduct"], "is_a_saddle": true, "energy_kJ_per_mol": 25.6, "changing_bonds_ang": ["N–H 1.66", "O–H 1.58", "O–H 1.04", "O–H 1.12", "O–H 1.31"]}]}, "starts_in_the_search": 10029, "series": ["Si–N(SiH₃)₂, with NH₂ or F on the centre, in which what changes is the number of F groups on the centre", "SiF₃ bound to N, in which what changes is the group that leaves", "SiF₃ bound to SiH₃ through a bridge, in which what changes is the bridge", "SiF₃–N(SiH₃)₂ with each etchant"], "structures_ang": {"the separate cluster": ["F -1.927 -1.935 0.408", "Si -1.650 -0.385 0.175", "F -2.467 0.034 -1.125", "F -2.358 0.335 1.406", "N -0.030 0.000 -0.006", "Si 1.137 -0.373 1.275", "Si 0.601 0.782 -1.466", "H 1.771 0.876 1.752", "H 2.174 -1.291 0.753", "H 0.373 -1.018 2.368", "H 2.046 0.982 -1.212", "H 0.401 -0.089 -2.646", "H -0.073 2.082 -1.682"], "the reactants' complex": ["F -0.203 -2.612 -1.163", "Si 0.924 -1.530 -0.882", "F 2.306 -2.259 -1.227", "F 1.014 -1.335 0.695", "N 0.772 -0.131 -1.794", "Si -0.708 0.396 -2.608", "Si 2.162 0.950 -1.996", "O -0.068 1.694 1.154", "O 0.258 0.327 3.517", "O -1.610 -1.534 2.750", "O -1.665 -0.367 0.270", "H -0.285 0.916 -3.932", "H -1.368 1.493 -1.870", "H -1.620 -0.752 -2.782", "H 2.851 0.683 -3.279", "H 1.652 2.340 -1.989", "H 3.089 0.720 -0.865", "H -0.691 1.037 0.757", "H -0.568 2.522 1.199", "H 0.170 0.917 2.727", "H -0.001 0.873 4.274", "H -0.924 -0.920 3.116", "H -1.193 -2.409 2.752", "H -2.584 -0.163 0.044", "H -1.711 -0.856 1.130"], "held point 1": ["F -2.854 1.753 2.102", "Si -2.105 0.648 1.224", "F -1.107 -0.087 2.226", "F -3.256 -0.402 0.892", "N -1.343 1.336 -0.097", "Si 0.283 0.875 -0.673", "Si -2.138 2.607 -1.035", "O 2.890 -0.246 -1.442", "O -0.954 -2.194 -0.172", "O 1.428 -1.814 2.554", "O 1.820 -2.520 -0.128", "H 0.991 0.284 0.470", "H 0.140 -0.031 -1.827", "H 0.911 2.144 -1.112", "H -1.628 3.941 -0.643", "H -1.842 2.369 -2.466", "H -3.595 2.528 -0.782", "H 3.706 0.108 -1.055", "H 3.090 -0.344 -2.387", "H 0.017 -2.336 -0.259", "H -1.272 -2.099 -1.081", "H 0.663 -1.220 2.485", "H 2.116 -1.275 2.973", "H 2.231 -1.758 -0.588", "H 1.808 -2.266 0.822"], "intermediate 1": ["F -2.226 1.144 1.666", "Si -0.604 1.320 1.149", "F 1.063 1.530 0.743", "F -0.609 2.859 1.716", "N -1.020 0.994 -0.509", "Si -2.587 0.312 -0.870", "Si 0.138 1.298 -1.781", "O 0.216 -2.759 -0.712", "O 3.238 -0.118 0.587", "O 1.426 -1.765 1.339", "O -0.126 0.092 2.211", "H -2.570 -0.120 -2.291", "H -3.706 1.275 -0.716", "H -2.871 -0.893 -0.053", "H 0.705 2.666 -1.712", "H 1.253 0.317 -1.803", "H -0.575 1.181 -3.078", "H 0.353 -2.220 -1.508", "H -0.747 -2.776 -0.585", "H 2.227 -1.220 1.000", "H 2.590 0.617 0.557", "H 0.952 -2.159 0.522", "H 0.794 -1.062 1.731", "H -0.857 -0.285 2.725", "H 3.542 -0.229 -0.328"], "saddle 1": ["F -1.996 -0.307 -0.567", "Si -0.954 1.027 -0.906", "F 0.046 2.353 -1.201", "F -2.262 1.999 -0.933", "N -0.134 0.731 0.692", "Si -1.268 0.341 2.043", "Si 1.210 1.852 1.135", "O 1.130 -1.432 0.311", "O 2.228 -0.761 -2.029", "O -0.951 -2.916 -0.445", "O -0.383 0.289 -2.282", "H -1.436 -1.122 2.131", "H -2.554 1.033 1.837", "H -0.630 0.851 3.278", "H 1.761 1.316 2.402", "H 0.701 3.218 1.366", "H 2.262 1.795 0.104", "H 0.488 -0.369 0.505", "H 1.657 -1.272 -0.525", "H 0.438 -2.114 0.070", "H 2.916 -0.083 -1.946", "H -1.355 -3.475 0.237", "H 1.415 -0.272 -2.280", "H -0.805 -0.557 -2.496", "H -1.525 -2.127 -0.500"], "intermediate 2": ["F -2.380 -1.324 -1.271", "Si -1.358 -0.599 -0.167", "F -0.994 -2.029 0.521", "F -2.605 0.225 0.493", "N -0.222 0.253 1.222", "Si 0.343 1.908 0.748", "Si -0.922 0.203 2.888", "O -0.872 -0.192 -3.899", "O -0.358 0.059 -1.290", "O 2.224 -1.227 1.254", "O 2.314 -0.822 -1.460", "H 0.683 2.601 2.015", "H 1.546 1.794 -0.092", "H -0.768 2.616 0.086", "H -1.752 1.412 3.058", "H -1.719 -1.028 3.043", "H 0.214 0.217 3.834", "H -0.606 0.599 -4.394", "H -1.812 -0.309 -4.109", "H 1.386 -0.502 -1.470", "H -0.608 -0.036 -2.251", "H 0.650 -0.332 1.256", "H 2.926 -0.714 1.681", "H 2.303 -1.639 -1.981", "H 2.388 -1.133 0.284"], "saddle 2": ["F -1.148 -2.958 -1.320", "Si -0.077 -1.810 -0.865", "F 1.036 -2.165 -1.973", "F 0.209 -2.439 0.591", "N 1.560 -0.331 -0.153", "Si 3.200 -0.969 -0.462", "Si 1.239 0.206 1.521", "O -0.379 1.956 -0.655", "O -1.039 -0.533 -1.066", "O -2.561 2.431 0.872", "O -3.429 -0.130 0.347", "H 3.519 -0.781 -1.891", "H 3.230 -2.393 -0.071", "H 4.173 -0.219 0.370", "H -0.213 0.232 1.778", "H 1.910 -0.773 2.405", "H 1.825 1.549 1.732", "H -0.398 2.516 -1.445", "H 1.405 0.473 -0.775", "H -2.668 -0.384 -0.218", "H -0.747 0.425 -0.959", "H -1.149 2.243 -0.095", "H -2.346 2.492 1.815", "H -2.951 1.529 0.753", "H -4.201 -0.171 -0.237"], "the products' complex": ["F -0.454 -0.717 -1.645", "Si 0.357 -2.167 -1.309", "F 1.193 -3.621 -0.975", "F 0.649 -2.375 -2.909", "N 0.704 1.268 0.293", "Si 0.297 2.141 -1.256", "Si 1.938 2.012 1.400", "O -1.063 -2.786 -0.676", "O 1.459 -1.284 -0.406", "O -2.898 -1.190 0.580", "O -1.587 0.877 1.755", "H 0.618 3.560 -0.984", "H -1.141 1.970 -1.516", "H 1.174 1.601 -2.308", "H 2.234 1.004 2.435", "H 1.320 3.229 1.958", "H 3.116 2.322 0.566", "H -0.990 -3.687 -0.327", "H -2.092 0.127 1.342", "H 2.153 -1.795 0.036", "H 1.016 0.287 0.049", "H -3.371 -1.752 1.211", "H -0.196 1.123 0.848", "H -2.180 1.643 1.704", "H -2.252 -1.790 0.132"], "saddle 3": ["F 0.646 -0.547 -1.460", "Si 0.485 1.002 -1.095", "F 1.323 1.626 -2.348", "F -0.941 1.619 -1.489", "N 1.314 1.626 0.242", "Si 1.606 0.747 1.735", "Si 2.039 3.229 0.115", "O -0.560 -2.539 1.222", "O -2.872 -1.114 -1.390", "O -1.685 -3.572 -1.040", "O -0.942 -0.053 0.413", "H 2.881 1.276 2.279", "H 1.754 -0.698 1.463", "H 0.541 0.969 2.740", "H 1.211 4.065 -0.782", "H 2.054 3.816 1.475", "H 3.427 3.167 -0.401", "H -0.925 -3.022 0.437", "H 0.388 -2.742 1.234", "H -2.744 -0.712 -2.263", "H -2.254 -0.634 -0.798", "H -2.365 -4.248 -0.904", "H -2.179 -2.743 -1.257", "H -1.424 0.453 1.086", "H -0.778 -0.972 0.784"], "intermediate 3": ["F 0.834 -1.540 2.475", "Si 0.699 -0.950 0.954", "F 1.755 0.315 1.353", "F -0.513 -2.087 0.620", "N 1.729 -1.538 -0.311", "Si 1.163 -2.834 -1.342", "Si 3.308 -0.817 -0.534", "O -0.502 0.261 0.699", "O -2.876 0.119 -0.142", "O -2.986 2.883 -0.202", "O -0.364 2.778 0.671", "H 0.948 -4.105 -0.607", "H -0.083 -2.479 -2.065", "H 2.210 -3.084 -2.363", "H 4.009 -1.588 -1.591", "H 4.140 -0.890 0.692", "H 3.238 0.594 -0.986", "H -0.269 3.190 1.544", "H -1.472 0.085 0.379", "H -3.514 -0.245 0.491", "H -3.060 1.089 -0.181", "H -3.131 3.287 -1.072", "H -3.628 3.314 0.385", "H -0.342 1.285 0.744", "H -1.293 2.959 0.389"], "saddle 4": ["F -0.939 2.842 1.111", "Si -0.600 1.440 0.329", "F -2.090 0.806 0.858", "F 0.944 2.055 -0.055", "N -1.023 1.241 -1.346", "Si -2.486 0.376 -1.754", "Si 0.043 1.868 -2.580", "O 1.611 -3.047 1.776", "O 0.153 0.204 1.228", "O 2.716 -0.550 1.142", "O -0.730 -1.929 1.912", "H -3.724 1.101 -1.373", "H -2.511 0.210 -3.230", "H -2.522 -0.983 -1.161", "H 1.334 1.140 -2.662", "H 0.318 3.315 -2.408", "H -0.638 1.704 -3.889", "H 2.129 -2.230 1.595", "H 1.962 -3.398 2.610", "H -0.365 -0.851 1.569", "H 1.137 0.068 1.156", "H 3.157 -0.488 0.279", "H 3.321 -0.121 1.768", "H -1.321 -2.294 1.232", "H 0.125 -2.479 1.892"]}, "run_times": ["search by a learned potential (OrbMol-v2) plus a model of solvation (25 atoms): 682 s on 32 vCPUs (Intel Xeon).", "convergence of saddles, with the descents to their ends, by B3LYP-D4 in C-PCM water, in PySCF, 8 runs (25 atoms): 497 to 867 s each on 8 vCPUs (AMD EPYC, Intel Xeon).", "relaxation of the lowest candidates by B3LYP-D4 in C-PCM water, in PySCF, 5 runs (25 atoms): 290 to 644 s each on 8 vCPUs (AMD EPYC).", "vibrations by B3LYP-D4 in C-PCM water, in PySCF, 11 runs (13 to 25 atoms): 154 to 1,065 s each on 16 vCPUs (AMD EPYC, Intel Xeon).", "search by a learned potential (OrbMol-v2) plus a model of solvation, 2 runs (12 to 13 atoms): 105 to 287 s each on 16 vCPUs (AMD EPYC).", "relaxation of the lowest candidates by B3LYP-D4 in C-PCM water, in PySCF, 5 runs (3 to 13 atoms): 16 to 225 s each on 4 vCPUs (AMD EPYC).", "vibrations by B3LYP-D4 in C-PCM water, in PySCF, 4 runs (3 to 12 atoms): 7 to 235 s each on 4 vCPUs (AMD EPYC, Intel Xeon).", "search by a learned potential (OrbMol-v2) plus a model of solvation, 3 runs (3 to 10 atoms): 10 to 133 s each on 4 vCPUs (AMD EPYC).", "def2-TZVPD single points in PySCF, in four functionals in SMD water, and in ωB97M-V also in C-PCM and a vacuum, 15 runs (3 to 25 atoms): 18 to 911 s each on 4 vCPUs (AMD EPYC)."]}